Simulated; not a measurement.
{"formula": "SrYbSi4N7", "space_group": "P6_3mc", "property": "dielectric response", "method": {"name": "r²SCAN finite displacements for the vibrations and the Born charges, by forces and Berry phases, and HSE06 perturbation theory for the electronic permittivity, at 0 K, in its magnetic order and averaged over that order's domains", "program": "dft", "known_error": "In our tests of this method on magnetic insulators in which HSE06 gave a value, most of them with a U, the electronic permittivity was typically 5% from the measured one (12 crystals, whose mean errors reached 10%), and the static one typically 7% (15, many measured at room temperature, whose mean errors reached 21%)."}, "notes": ["Perturbation theory here doesn't take r²SCAN with spin, so the electronic permittivity is HSE06's, on the same structure.", "The indices and the reflectance, at normal incidence, hold well below the gap and above the vibrations, and the polarisability is by Clausius and Mossotti's relation. A single permittivity is a mean over directions, and the single index and the reflectance follow from the mean electronic permittivity. The principal indices are listed lowest first, and the birefringence is their spread.", "Tensors have x along a and y in the plane of a and b, and a Born tensor is that of the atom at its site's listed position, with a row for each direction of the field. An element's sites are numbered in the structure's order.", "The listed frequencies are harmonic, at Γ and transverse, with each degenerate set given once. Stability away from Γ wasn't calculated.", "The static permittivity is for a cell that keeps its shape, so it leaves out any part from a piezoelectric strain.", "The values leave out spin–orbit coupling.", "The remaining notes are on the crystal's structure and ground state.", "r²SCAN binds trivalent Yb too weakly, by about 0.6 eV for each Yb atom beyond its usual error, and divalent YbCl₂ by 0.4, in our tests against measurement. It also puts Yb's filled 4f levels too high, which narrows the gap of a compound of divalent Yb or closes it.", "Beside the open 4f shell of trivalent Ce, Eu or Yb, the gap in r²SCAN usually opens at the 4f levels, and was 4 to 8 times too narrow in our tests on five oxides.", "r²SCAN can choose the wrong magnetic order, or give one to a crystal that really has none."], "caution": "Some of these results are doubtful; see the notes after them.", "structure": {"cell": {"a": 5.981, "c": 9.756}, "sites": [["Sr", "2b", "1/3", "2/3", 0], ["Yb", "2b", "1/3", "2/3", 0.3707], ["Si", "2a", 0, 0, 0.4464], ["Si", "6c", 0.1737, 0.8263, 0.6804], ["N", "2a", 0, 0, 0.2556], ["N", "6c", 0.154, 0.846, 0.5065], ["N", "6c", 0.4893, 0.5107, 0.7337]], "relaxed_in": "r²SCAN", "starting_structure": "a calculated one from the Materials Project"}, "values": {"static_permittivity": 14.2, "electronic_permittivity": 4.58, "ionic_permittivity": 9.66, "refractive_index": 2.14, "principal_refractive_indices": [2.139, 2.139, 2.142], "birefringence": 0.003, "reflectance_below_the_gap": 0.132, "electronic_polarisability_Å3_per_formula_unit": 19.6, "static_permittivity_tensor": [[14.6, 0, 0], [0, 14.6, 0], [0, 0, 13.5]], "electronic_permittivity_tensor": [[4.57, 0, 0], [0, 4.57, 0], [0, 0, 4.59]], "born_charges_e": [{"site": "Sr", "mean": 2.57, "tensor": [[2.58, 0, 0], [0, 2.58, 0], [0, 0, 2.57]]}, {"site": "Yb", "mean": 3.79, "tensor": [[3.75, 0, 0], [0, 3.75, 0], [0, 0, 3.87]]}, {"site": "Si1", "mean": 3.3, "tensor": [[3.27, 0, 0], [0, 3.27, 0], [0, 0, 3.35]]}, {"site": "Si2", "mean": 3.22, "tensor": [[3.27, -0.03, 0.15], [-0.03, 3.23, -0.09], [0.36, -0.21, 3.16]]}, {"site": "N1", "mean": -2.64, "tensor": [[-2.52, 0, 0], [0, -2.52, 0], [0, 0, -2.89]]}, {"site": "N2", "mean": -2.77, "tensor": [[-2.89, 0.47, -0.12], [0.47, -2.35, 0.07], [-0.07, 0.04, -3.08]]}, {"site": "N3", "mean": -2.79, "tensor": [[-2.94, -0.09, -0.49], [-0.09, -3.04, 0.28], [-0.41, 0.24, -2.38]]}], "infrared_active_frequencies_cm-1": [109, 118, 172, 194, 211, 340, 400, 440, 442, 511, 574, 587, 606, 687, 743, 799, 806, 814, 918, 962, 993], "permittivity_that_each_adds": [2.43, 1.1, 1.27, 0.64, 0.13, 0.49, 0.84, 0.46, 0.0, 0.07, 0.04, 0.36, 0.02, 0.27, 0.02, 0.27, 0.67, 0.0, 0.35, 0.08, 0.15], "other_optical_frequencies_cm-1": [12, 91, 105, 111, 113, 163, 169, 252, 287, 297, 341, 344, 392, 422, 452, 519, 529, 555, 645, 714, 765, 806, 809, 873, 873, 890, 905, 961, 1058], "highest_polar_longitudinal_frequency_cm-1": 1078}, "ground_state": {"method": "r²SCAN", "program": "dft", "energy_above_hull_meV_per_atom": 0, "magnetic_order": "ferromagnetic", "kind_of_order_is_decided_in_this_method": false}, "notes_on_the_results": {"notes": ["Of the 9.66 that the ions add to the mean permittivity, 2.43 comes from the vibration at 109 cm⁻¹ (kinetic energy 80% Sr), 1.27 from that at 172 cm⁻¹ (46% Yb, 27% N and 27% Si) and 1.10 from that at 118 cm⁻¹ (81% Sr). The polar vibrations' mean frequency, weighted by what each adds and taken over inverse squares, is 163 cm⁻¹.", "The lowest optical vibration's kinetic energy is 84% N and 16% Si, and the highest one's 76% N and 24% Si.", "The lowest frequency is too near zero to tell whether the crystal would distort, since for such a vibration a real one under 20 cm⁻¹ can't be told from an imaginary one.", "Where the gap without exact exchange is narrow or closed, as it is here, HSE06's electronic permittivity can be far off.", "For comparison, the crystal was relaxed again and calculated wholly in PBEsol, with a U of 5.4 eV on Yb. Its volume there is 0.4% smaller. Its gap on the k-mesh is then 1.00 eV. That gives a mean electronic permittivity of 5.28 and no firm static one, with the lowest vibration at 68i cm⁻¹. That relaxation, and any run in PBEsol with phonons or Berry phases, count in this record's times, but not in its values.", "The open shell's electrons have several states, with different dipoles. 36 of the 46 moved cells for the Born charges took their starting electrons from the resting crystal, and each one's energy shows that it kept that state.", "The remaining notes are on the crystal's structure and ground state.", "The magnetic order is undecided, since the lowest states are too close to rank with confidence.", "The gap depends on the order: in r²SCAN and on the same k-points, another state, with opposed spins and no net moment, has a gap that is 0.11 eV wider."]}, "run_times": {"this_property": ["r²SCAN finite-difference Γ-point phonons with their ground state (26 atoms, 144 k-points, spin-polarised): 64 min on 16 vCPUs (AMD EPYC).", "r²SCAN single point with Berry-phase polarisation, 47 runs (26 atoms, 196 k-points, spin-polarised): 2.9 to 49 min each on 16 vCPUs, summing to 16 h.", "r²SCAN series of single points with Berry-phase polarisation, all started from the first one's electrons, 7 runs (26 atoms, 196 k-points, spin-polarised): from 11 min (3 cells) to 51 min (7 cells) on 16 vCPUs (Intel Xeon), summing to 3.1 h.", "HSE06 single point (26 atoms, 32 k-points, spin-polarised): 13 min on 16 vCPUs (AMD EPYC).", "HSE06 DFPT permittivity and Born charges with their ground state (26 atoms, 32 k-points, spin-polarised): 34 min on 32 vCPUs (AMD EPYC).", "PBEsol+U single point, 2 runs (26 atoms, 32 k-points, spin-polarised): 84 s to 3.1 min each on 4 vCPUs (Intel Xeon).", "PBEsol+U search for the lowest filling of the orbitals (26 atoms, 12 k-points, spin-polarised, light settings): 7.0 min on 4 vCPUs (Intel Xeon).", "PBEsol+U relaxation, 2 runs (26 atoms, spin-polarised): 72 s (144 k-points, 2 steps) and 2.4 min (75 k-points, 9 steps) on 16 vCPUs (AMD EPYC).", "PBEsol+U single point with band energies, 2 runs (26 atoms, 144 k-points, spin-polarised): 37 s (bands at 19 k-points) and 78 s (bands at 56 k-points) on 16 vCPUs.", "PBEsol+U DFPT Γ-point phonons, permittivity and Born charges with their ground state (26 atoms, 96 k-points, 384-point k-mesh for the field's response in a reduced basis, spin-polarised): 67 min on 16 vCPUs (AMD EPYC).", "Together these used 361 vCPU-hours."]}}